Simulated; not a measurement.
{"formula": "Cu2Ga2Se7Cl8", "space_group": "C2/c", "property": "effective masses", "method": {"name": "r²SCAN+rVV10 without spin–orbit coupling or phonons, as the bare bands' conductivity masses, averaged over each edge's carriers at 300 K", "program": "The DFT code and BoltzTraP2 26.3.1"}, "notes": ["A carrier's mass is the harmonic mean over directions.", "The distance to the next band is the least at one k-point, among the states within 0.1 eV of the edge.", "Coordinates of k are in the reciprocal axes of the conventional cell.", "The remaining notes are on the crystal's structure and ground state.", "r²SCAN+rVV10 puts Cu's and Ag's filled d levels too high, so such a compound's gap is typically 1 to 2 eV too narrow, and can close."], "caution": "Some of these results are doubtful; see the notes after them.", "structure": {"cell": {"a": 9.094, "b": 16.108, "c": 14.353, "beta": 101.56}, "sites": [["Cu", "8f", 0.1374, 0.1069, 0.3722], ["Ga", "8f", 0.0025, 0.3098, 0.4997], ["Se", "4e", 0, 0.9182, 0.25], ["Se", "8f", 0.0586, 0.0102, 0.1362], ["Se", "8f", 0.0805, 0.5045, 0.6964], ["Se", "8f", 0.2465, 0.0972, 0.237], ["Cl", "8f", 0.0048, 0.2345, 0.3705], ["Cl", "8f", 0.0751, 0.2434, 0.6313], ["Cl", "8f", 0.1816, 0.4029, 0.4898], ["Cl", "8f", 0.2136, 0.3691, 0.0163]], "relaxed_in": "r²SCAN+rVV10", "starting_structure": "a calculated one from the Materials Cloud three-dimensional crystals database, as copied in the data set Massive Atomic Diversity"}, "values": {"electron_mass_mₑ": 3.5, "electron_masses_by_direction_mₑ": {"at 2° from a": 1.5, "at 2° from the normal to the ab plane": 9.8, "along b": 12}, "electron_mass_within_layers_mₑ": 2.6, "electron_density_of_states_mass_mₑ": 8.1, "effective_density_of_conduction_states_at_300_K_per_cm3": 5.8e+20, "conduction_bottom_at": "zone-boundary point k = (0.5, 0.5, 0)", "distance_to_the_next_conduction_band_eV": 0.0, "hole_mass_mₑ": 4.8, "hole_masses_by_direction_mₑ": {"at 16° from a": 2.6, "along b": 7.7, "at 16° from the normal to the ab plane": 9.8}, "hole_mass_within_layers_mₑ": 4.1, "hole_density_of_states_mass_mₑ": 5.3, "effective_density_of_valence_states_at_300_K_per_cm3": 3e+20, "valence_top_at": "near k = (0.07, 1, 0.33)", "distance_to_the_next_valence_band_eV": 0.0}, "ground_state": {"method": "r²SCAN+rVV10", "program": "dft", "energy_above_hull_meV_per_atom": 0, "magnetic_order": "none"}, "notes_on_the_results": {"notes": ["A check of the slopes at some points suggests that the interpolation makes the holes about 8% too heavy."], "on_the_method": {"known_error": "We have no test on bands as narrow as its electrons' and holes', whose masses depend strongly on the functional, and whose real carriers often hop as small polarons."}}, "run_times": {"this_property": ["r²SCAN+rVV10 single point with band energies, 6 runs (38 atoms, 12 k-points): from 11 s (bands at 2 k-points) to 6.4 min (bands at 320 k-points) on 16 vCPUs, summing to 14 min.", "BoltzTraP2, band interpolation and Boltzmann transport (38 atoms, 11 bands, 415 irreducible k-points): 3 s on 4 vCPUs (AMD EPYC).", "Together these used 3.8 vCPU-hours."]}}